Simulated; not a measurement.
{"formula": "Fe3Ir4", "space_group": "I4/mmm", "property": "magnetic moments under pressure", "method": {"name": "r²SCAN, from cells of slightly less and more volume with the shape and atoms relaxed, at 0 K", "program": "dft", "known_error": "In our tests of r²SCAN on three strongly magnetic metals, the net moment's fall with pressure was within 12% of the measured one in two of them, but three times too small in YFe₂, and in 29 crystals whose d ln m/d ln V was 1 or more, another meta-GGA found no magnetic order in half, and typically differed by a factor of two in the rest."}, "notes": ["The values leave out spin–orbit coupling.", "The remaining notes are on the crystal's structure and ground state.", "r²SCAN puts the magnetic metals Cr, Fe and Co too low in energy beside many of their compounds, so one that has been made can seem unstable, most of all where that element is among its competing phases.", "r²SCAN can give a metal moments that are too large, or that the real one lacks, and can choose the wrong order."], "caution": "The crystal's structure or ground state is in some doubt; see the notes after the results.", "values": {"log_moment_slope_with_log_volume": 0.92, "hydrostatic_bulk_modulus_GPa": 252}, "structure": {"cell": {"a": 2.771, "c": 24.396}, "sites": [["Fe", "2a", 0, 0, 0], ["Fe", "4e", 0, 0, 0.2813], ["Ir", "4e", 0, 0, 0.1507], ["Ir", "4e", 0, 0, 0.4283]], "relaxed_in": "r²SCAN", "starting_structure": "a calculated one from the Alexandria database"}, "ground_state": {"method": "r²SCAN", "program": "dft", "energy_above_hull_meV_per_atom": 140, "magnetic_order": "ferrimagnetic", "kind_of_order_is_decided_in_this_method": false}, "notes_on_the_results": {"notes": ["With 2% less and more volume (steps of 0.02 in ln V), and the shape and atoms relaxed, in the same magnetic order, the pressure changes by +5.29 and −4.79 GPa, which is a bulk modulus of 252 GPa. Each 1% of volume changes a by 0.25% and c by 0.49%.", "The integral of the spin density's size, which is 1.60 μB per atom, changes by −1.88% when squeezed and by +1.78% when stretched, so d ln m/d ln V is 0.92. The net moment changes by −0.002 and −0.008 μB per formula unit.", "The remaining notes are on the crystal's structure and ground state.", "The magnetic order is undecided, since the lowest states are too close to rank with confidence."]}, "run_times": {"this_property": ["r²SCAN relaxation in a fixed cell, 7 runs (7 atoms, 900 k-points, spin-polarised): from 12 s (1 step) to 25 s (5 steps) on 16 vCPUs (AMD EPYC), summing to 2.1 min."]}}